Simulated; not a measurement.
{"formula": "SiS2", "space_group": "P2_1/c", "property": "lattice thermal conductivity", "of": {"temperature_K": 600}, "method": {"name": "the phonons' Boltzmann equation with three-phonon, four-phonon and isotope scattering, and wave-like tunnelling between branches, on forces from r²SCAN+rVV10", "program": "The DFT code, phono3py 4.13 and FourPhonon 1.3, with our own scripts for the force constants", "known_error": "In our test of r²SCAN+rVV10 near 300 K on 14 crystals of layers or chains, and none of molecules, it was typically a factor of 1.4 from the measured value, and mostly too high."}, "notes": ["The conductivity is a mean over directions, for the perfect lattice as it is at 0 K, whether or not that survives to this temperature.", "The force constants were fitted to the forces in 118 randomly displaced supercells, with Born charges found by perturbation theory with r²SCAN.", "Across weak bonds the value is the least sure: in three layered crystals, other random supercells moved it by 11 to 24%, and the ratio of the best direction to the worst by up to 37%.", "The strongest bonds set the cubic forces' share, which says little of a loosely held atom.", "The carriers' medians are weighted by the heat that each mode carries, and that of the free path needn't be the product of the other two. These medians follow whichever modes still carry the heat, so more scattering can raise them.", "The carriers' speed along a direction is only its part that way, and the figures that name no direction are of the mean.", "Branches are counted from the lowest at each wavevector.", "The phonons' mesh has 693 wavevectors, and a listed mode's share of the heat is that of all its equivalent wavevectors together. The modes nearest Γ also stand for the longer waves that the mesh misses, so their shares, and those of the lowest frequencies, depend on the mesh. The four-phonon rates are sampled at random, so the lifetime and share of a mode that is scattered mostly that way can be far off.", "Tunnelling between branches is in the conductivity, and is left out of the shares of the heat and of the medians. Tunnelling isn't calculated again for any figure in grains, with one isotope or without four-phonon scattering.", "The grains' walls are taken to scatter every phonon.", "Wavevectors q are in the reciprocal axes of the conventional cell.", "The remaining notes are on the crystal's structure and ground state.", "The gap in r²SCAN+rVV10 is typically 20 to 30% too narrow, by our tests."], "values": {"conductivity_W_per_m_K": 2.2, "conductivity_by_axis_W_per_m_K": {"a": 0.77, "b": 2.3, "c": 3.8}, "principal_conductivities_W_per_m_K": [0.63, 2.3, 3.8], "isotopically_pure_conductivity_W_per_m_K": 2.3, "conductivity_in_100_nm_grains_W_per_m_K": 1.9, "lattice_thermal_diffusivity_mm2_per_s": 1.3, "isochoric_heat_capacity_MJ_per_m3_K": 1.71, "heat_carriers": {"median_free_path_nm": 9.9, "median_speed_km_per_s": 2.2, "median_lifetime_ps": 4.1, "percent_of_heat_capacity_that_carries_half_the_heat": 2.6}, "heat_carriers_along_the_best_direction": {"median_speed_km_per_s": 2.2, "median_lifetime_ps": 4.4, "percent_of_heat_capacity_that_carries_half_the_heat": 1.5}, "heat_carriers_along_the_worst_direction": {"median_speed_km_per_s": 1.4, "median_lifetime_ps": 6.6, "percent_of_heat_capacity_that_carries_half_the_heat": 0.38}, "frequency_below_which_heat_is_carried_cm-1": {"50%": 58, "90%": 241}, "percent_of_heat_by_frequency_cm-1": {"0 to 50": 43, "50 to 100": 23, "100 to 150": 11, "150 to 200": 7, "200 to 250": 6, "250 to 300": 4, "over 300": 5}, "percent_of_heat_by_branch": {"1": 22, "2": 19, "3": 21, "4": 3, "5": 2, "6": 3, "7 to 36": 30}, "modes_that_carry_the_most_heat": [{"branch": 3, "at": "q = (1/9, 0, −1/11)", "equivalent_wavevectors": 2, "frequency_cm-1": 30, "speed_km_per_s": 5.6, "lifetime_ps": 17, "percent_of_heat": 2.1}, {"branch": 3, "at": "q = (0, 0, 1/11)", "equivalent_wavevectors": 2, "frequency_cm-1": 31, "speed_km_per_s": 5.7, "lifetime_ps": 15, "percent_of_heat": 1.7}, {"branch": 3, "at": "q = (0, 1/7, 1/11)", "equivalent_wavevectors": 4, "frequency_cm-1": 41, "speed_km_per_s": 5.3, "lifetime_ps": 6.4, "percent_of_heat": 1.2}, {"branch": 2, "at": "q = (0, 1/7, 1/11)", "equivalent_wavevectors": 4, "frequency_cm-1": 21, "speed_km_per_s": 2.6, "lifetime_ps": 25, "percent_of_heat": 1.2}, {"branch": 2, "at": "q = (0, 0, 1/11)", "equivalent_wavevectors": 2, "frequency_cm-1": 19, "speed_km_per_s": 3.5, "lifetime_ps": 27, "percent_of_heat": 1.2}, {"branch": 3, "at": "q = (0, 1/7, 0)", "equivalent_wavevectors": 2, "frequency_cm-1": 22, "speed_km_per_s": 3.5, "lifetime_ps": 21, "percent_of_heat": 1.1}, {"branch": 3, "at": "q = (1/9, 1/7, −1/11)", "equivalent_wavevectors": 4, "frequency_cm-1": 43, "speed_km_per_s": 4.9, "lifetime_ps": 6.4, "percent_of_heat": 1.0}, {"branch": 2, "at": "q = (2/9, 0, −1/11)", "equivalent_wavevectors": 2, "frequency_cm-1": 31, "speed_km_per_s": 5.1, "lifetime_ps": 14, "percent_of_heat": 1.0}], "heat_capacity_weighted_anharmonic_linewidth_percent_of_frequency": 2.0, "cubic_forces_at_classical_thermal_displacements_percent_of_harmonic": 22, "four_phonon_percent_of_heat_carrying_phonons_scattering": 19, "tunnelling_percent_of_conductivity": 7}, "structure": {"cell": {"a": 6.192, "b": 7.814, "c": 5.843, "beta": 103.78}, "sites": [["Si", "4e", 0.1223, 0.1352, 0.1171], ["S", "4e", 0.2286, 0.6065, 0.5115], ["S", "4e", 0.2521, 0.1412, 0.4903]], "relaxed_in": "r²SCAN+rVV10", "starting_structure": "a calculated one from the Materials Project"}, "ground_state": {"method": "r²SCAN+rVV10", "program": "dft", "energy_above_hull_meV_per_atom": 0, "magnetic_order": "none"}, "notes_on_the_results": {"notes": ["The direction of the lowest principal value lies 2° from the normal to b and c.", "The conductivity would be 27% higher without four-phonon scattering, and 4% lower in the relaxation-time approximation.", "Our own correction for the longest sound waves, which phono3py's mesh samples poorly, gives 7% of the conductivity.", "A separate calculation of its harmonic spectrum, by frozen waves, found no imaginary mode at its own wavevectors."]}, "run_times": {"this_property": ["Drawing of randomly displaced supercells: 1 s on 4 vCPUs (AMD EPYC).", "r²SCAN+rVV10 single point, 122 runs: from 5 s (36 atoms, 12 k-points) to 19 s (60 atoms, 18 k-points) on 16 vCPUs (AMD EPYC), summing to 18 min.", "r²SCAN DFPT permittivity and Born charges with their ground state (12 atoms, 36 k-points, further k-points of its own for the field's response): 23 s on 4 vCPUs (AMD EPYC 9R45).", "phono3py and FourPhonon, phonon Boltzmann transport with three-phonon scattering and randomly sampled four-phonon processes, after a fit of force constants to given forces (12 atoms, 693 three-phonon q-points): 4.3 min on 16 vCPUs (AMD EPYC).", "Together these used 5.9 vCPU-hours."]}}